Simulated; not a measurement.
{"material": "amorphous SiO₂/largely crystalline HfO₂ with an oxide layer of 75% Ho and 25% Ba", "family": "dipole layers between amorphous silica and largely crystalline hafnia", "design": {"dopant": "Ba", "codopant": "Ho", "share": 75}, "added_cations_1e14_per_cm2": {"Ba": 1.81, "Ho": 5.44}, "method": "Learned potentials made this structure. NEP89 quenched the two films, and PET-MAD relaxed them, and then, with every mass set to 25 u, melted the middle of the stack at 5000 K, held it at 3200 K for 4.5 ps, cooled it to 1400 K in 9 ps and then to 100 K, and relaxed it. r²SCAN in our DFT code at 500 eV (PAW, Γ point, dipole correction) then relaxed it for up to 12 steps, towards 0.12 eV/Å. Atoms tagged 0 stayed where the potentials put them, and those tagged 2 moved as one body. The undoped stacks' and crystalline oxides' values were calculated beforehand in our DFT code, with the same PAW files. A threshold shift is the vacuum step of a blank, which is the same stack with a layer of HfO₂, less this stack's. The learned potential is poor for open 4f shells, so it melted Y in place of Ho, and only the DFT relaxation tells the two apart. There Ho is trivalent, with its 4f electrons held in the core, so their levels are left out of the gap.", "check_against_measurements": "This method missed its check: for six elements, differences between mean shifts were 0.32 V off, where 0.25 was allowed and predicting no change gives 0.44. That supports a large change's direction, and not its size. The other quantities are unchecked. No measured shift was compared for Ba. No measured shift was compared for Ho.", "limits": "There is no silicon channel, gate metal or fixed charge, and the layer was put at the interface by hand. The potentials have no explicit long-range electrostatics. PET-MAD's energies favour large dipoles more than r²SCAN's do, so it probably exaggerates differences between layers. The slab's free faces can set its gap. The melt's height is fixed by an assumed volume for each oxide, which the added thickness mostly repeats.", "note": "This is one small glass. Its step scatters from glass to glass by 0.6 to 1.2 V, depending on the layer, so only the mean of many is a prediction. A state's shares are as our DFT code divides it among the atoms, and another division would give other shares.", "caution": "Some of these results are doubtful; see the notes after them.", "zero_of_the_shifts": "The blank only adds HfO₂ to HfO₂, which should shift nothing, yet its vacuum step lies 0.26 ± 0.05 V from that of the stack with no layer, for an unknown cause. So the zero of these shifts is unsure by about that much, and those from the blank were mostly more negative than the measured ones.", "threshold_shift_of_all_cells_V": {"mean": -0.553, "standard_error": 0.078, "cells": 128, "mean_from_the_stack_with_no_layer": -0.289}, "r2SCAN": {"vacuum_step_hafnia_less_silica_eV": -1.414, "slab_gap_eV": 4.104, "highest_filled_state_shares": {"Si": 0.0, "O": 0.95, "Hf": 0.03, "Ho": 0.01, "Ba": 0.0}, "lowest_empty_state_shares": {"Si": 0.0, "O": 0.43, "Hf": 0.57, "Ho": 0.0, "Ba": 0.0}, "threshold_shift_V": -0.678, "largest_force_left_eV_per_angstrom": 0.117, "dopants": {"Ba": {"effective_coordination_number": 4.81, "oxygen_bond_angstrom": 2.746, "share_of_its_oxygens_on_Si": 0.4, "share_of_its_oxygens_on_Hf": 0.6}, "Ho": {"effective_coordination_number": 5.15, "oxygen_bond_angstrom": 2.22, "share_of_its_oxygens_on_Si": 0.5, "share_of_its_oxygens_on_Hf": 0.45}}, "Si_O_Si_bridges": 44, "oxygens_on_one_Si": 9, "O_O_bonds": 0}, "structure_from_the_learned_potentials": {"cell_angstrom": [10.5, 10.5, 29.0], "elements": "Si O Si Si Si O O O O Si O O Si O O O O O Si O O Si O O Si Si O Si O Si O O O O Si O O Si O Si O O O Si Si O Si Si Si O Si O O O Si O O O O O O O O Si O O O O O Si O O O Hf Hf Hf Hf Hf Hf O Hf O Hf O O O O O Hf Hf O O O O Hf O O O Hf O O O O O Hf O O O O Hf Hf Hf Hf O O O O O O O O Hf O Hf O O O Hf O O O O Hf O O O O Hf O Hf O O Hf O Ho Ho O O Ho O O Ho O O Ba Ba Ho O Ho O O O O", "tags": "1111011000111011111000110010011000100100011110010011110001100100001101111212212111112121222112222111121212112122121122111121122111221122222212221111111111111111111", "positions_angstrom": [[8.11, 3.757, 11.833], [7.918, 10.07, 11.951], [2.54, 8.166, 12.345], [2.667, 7.887, 9.355], [8.864, 7.868, 6.391], [2.694, 1.891, 12.366], [1.871, 9.664, 12.286], [5.533, 2.681, 6.728], [7.373, 4.471, 6.088], [2.384, 2.802, 8.944], [3.601, 8.613, 18.042], [9.014, 3.946, 10.475], [4.944, 4.317, 11.827], [10.433, 10.126, 8.619], [3.335, 9.366, 9.326], [8.797, 1.108, 9.876], [8.891, 8.109, 10.47], [3.252, 1.613, 9.594], [7.768, 7.556, 9.399], [9.747, 3.645, 5.439], [7.304, 3.575, 8.532], [9.928, 2.061, 5.819], [4.908, 5.436, 13.082], [9.931, 8.63, 12.817], [4.35, 5.27, 8.848], [6.373, 3.944, 7.238], [2.226, 7.539, 10.87], [0.784, 9.171, 7.607], [3.167, 4.187, 8.729], [10.354, 4.209, 13.788], [8.872, 4.347, 13.15], [6.188, 0.344, 5.709], [8.029, 0.079, 7.555], [1.421, 7.861, 8.292], [2.031, 3.258, 11.671], [2.064, 2.247, 7.48], [4.922, 0.519, 8.062], [4.296, 1.307, 12.223], [10.311, 8.581, 6.47], [8.949, 4.845, 6.221], [3.718, 6.763, 8.927], [1.856, 7.376, 13.569], [6.729, 4.531, 11.858], [8.471, 4.574, 9.084], [4.123, 0.268, 9.465], [1.906, 10.106, 6.924], [2.13, 1.106, 6.347], [8.738, 0.888, 11.472], [5.07, 1.144, 6.562], [5.334, 5.141, 7.579], [8.509, 8.532, 11.993], [7.477, 7.596, 12.783], [4.726, 0.289, 10.996], [7.788, 5.943, 9.554], [7.746, 10.481, 5.949], [3.649, 1.097, 5.763], [9.071, 6.394, 5.716], [5.083, 5.143, 10.308], [5.128, 2.698, 12.031], [9.815, 1.931, 7.448], [0.899, 1.515, 5.348], [4.584, 0.76, 13.701], [9.45, 4.824, 7.778], [9.256, 0.728, 8.387], [8.181, 7.773, 7.876], [7.981, 8.925, 5.509], [7.167, 3.459, 17.963], [8.007, 2.16, 12.11], [8.751, 1.072, 5.232], [0.426, 9.96, 12.922], [6.354, 8.092, 9.872], [1.348, 3.048, 10.177], [0.127, 5.947, 18.04], [7.104, 9.038, 23.339], [5.32, 7.357, 18.07], [8.854, 6.454, 22.24], [5.352, 1.202, 22.238], [3.604, 4.784, 19.646], [5.352, 6.451, 22.241], [8.861, 6.148, 20.019], [7.116, 4.832, 19.588], [6.704, 1.018, 18.715], [8.67, 2.102, 18.422], [1.829, 3.609, 19.911], [1.851, 10.333, 23.709], [5.348, 9.145, 19.978], [0.107, 5.045, 21.761], [1.831, 6.143, 20.063], [0.103, 9.04, 23.34], [1.852, 6.452, 22.245], [0.099, 10.294, 21.756], [1.818, 0.812, 20.141], [5.356, 3.648, 19.816], [3.601, 10.29, 21.754], [0.103, 3.788, 23.342], [7.104, 2.315, 21.95], [1.85, 2.639, 23.765], [5.398, 6.224, 20.023], [8.862, 7.397, 18.142], [3.48, 3.478, 18.004], [8.52, 1.227, 16.604], [8.854, 7.889, 23.767], [0.256, 0.784, 18.13], [5.352, 10.33, 23.71], [7.19, 9.84, 19.653], [0.104, 7.571, 21.95], [0.1, 3.281, 17.992], [0.195, 8.55, 17.865], [8.851, 10.331, 23.714], [3.508, 9.847, 19.667], [8.854, 1.203, 22.239], [3.603, 9.038, 23.338], [0.124, 9.93, 19.592], [1.852, 7.892, 23.768], [7.018, 8.686, 17.966], [7.136, 6.12, 17.998], [7.105, 10.288, 21.754], [3.602, 7.564, 21.952], [2.955, 4.428, 15.098], [8.924, 8.778, 19.712], [1.79, 8.775, 19.869], [5.32, 2.429, 18.095], [0.102, 2.322, 21.947], [1.955, 2.097, 18.526], [8.829, 7.489, 16.12], [7.104, 7.565, 21.951], [8.85, 5.08, 23.711], [1.886, 7.345, 18.322], [8.896, 0.821, 20.048], [0.006, 5.557, 14.673], [5.353, 2.638, 23.764], [3.599, 5.038, 21.758], [0.044, 4.703, 19.661], [8.82, 3.611, 19.894], [7.1, 5.039, 21.756], [3.602, 2.315, 21.95], [5.351, 5.08, 23.714], [3.601, 3.787, 23.341], [8.854, 2.639, 23.767], [1.85, 1.204, 22.236], [0.011, 3.095, 14.94], [5.353, 7.89, 23.765], [7.103, 3.786, 23.339], [1.852, 5.082, 23.721], [3.567, 2.369, 14.985], [3.6, 6.45, 14.691], [10.223, 0.707, 12.158], [0.856, 3.855, 12.588], [1.2, 4.588, 16.365], [5.311, 2.069, 16.156], [4.113, 8.104, 12.697], [0.255, 7.745, 15.149], [3.608, 6.088, 18.15], [2.045, 1.914, 16.436], [6.526, 10.362, 15.549], [7.321, 5.733, 15.127], [0.05, 1.167, 15.937], [3.239, 4.294, 11.632], [5.679, 7.084, 11.631], [3.866, 1.013, 18.645], [5.252, 7.119, 16.068], [0.507, 10.061, 14.539], [1.896, 6.866, 16.267]]}, "structure_after_r2SCAN": {"cell_angstrom": [10.5, 10.5, 29.0], "elements": "Si O Si Si Si O O O O Si O O Si O O O O O Si O O Si O O Si Si O Si O Si O O O O Si O O Si O Si O O O Si Si O Si Si Si O Si O O O Si O O O O O O O O Si O O O O O Si O O O Hf Hf Hf Hf Hf Hf O Hf O Hf O O O O O Hf Hf O O O O Hf O O O Hf O O O O O Hf O O O O Hf Hf Hf Hf O O O O O O O O Hf O Hf O O O Hf O O O O Hf O O O O Hf O Hf O O Hf O Ho Ho O O Ho O O Ho O O Ba Ba Ho O Ho O O O O", "tags": "1111011000111011111000110010011000100100011110010011110001100100001101111212212111112121222112222111121212112122121122111121122111221122222212221111111111111111111", "positions_angstrom": [[8.147, 3.741, 11.794], [7.944, 10.068, 11.969], [2.575, 8.163, 12.281], [2.664, 7.882, 9.345], [8.864, 7.868, 6.391], [2.704, 1.876, 12.341], [1.912, 9.663, 12.194], [5.533, 2.681, 6.728], [7.373, 4.471, 6.088], [2.384, 2.802, 8.944], [3.63, 8.579, 17.816], [9.047, 3.92, 10.439], [4.979, 4.285, 11.805], [10.433, 10.126, 8.619], [3.323, 9.363, 9.328], [8.784, 1.108, 9.873], [8.894, 8.14, 10.426], [3.25, 1.607, 9.592], [7.765, 7.555, 9.388], [9.747, 3.645, 5.439], [7.304, 3.575, 8.532], [9.928, 2.061, 5.819], [4.956, 5.424, 13.032], [9.962, 8.598, 12.752], [4.35, 5.27, 8.848], [6.373, 3.944, 7.238], [2.198, 7.503, 10.841], [0.784, 9.171, 7.607], [3.167, 4.187, 8.729], [10.38, 4.252, 13.7], [8.902, 4.417, 13.066], [6.188, 0.344, 5.709], [8.029, 0.079, 7.555], [1.421, 7.861, 8.292], [2.058, 3.248, 11.639], [2.064, 2.247, 7.48], [4.922, 0.519, 8.062], [4.3, 1.27, 12.188], [10.311, 8.581, 6.47], [8.949, 4.845, 6.221], [3.718, 6.763, 8.927], [1.908, 7.406, 13.524], [6.748, 4.467, 11.797], [8.474, 4.575, 9.078], [4.12, 0.261, 9.45], [1.906, 10.106, 6.924], [2.13, 1.106, 6.347], [8.766, 0.877, 11.467], [5.07, 1.144, 6.562], [5.334, 5.141, 7.579], [8.524, 8.522, 11.959], [7.482, 7.574, 12.714], [4.77, 0.295, 10.952], [7.804, 5.944, 9.572], [7.746, 10.481, 5.949], [3.649, 1.097, 5.763], [9.071, 6.394, 5.716], [5.105, 5.126, 10.286], [5.138, 2.669, 12.092], [9.815, 1.931, 7.448], [0.899, 1.515, 5.348], [4.559, 0.658, 13.639], [9.45, 4.824, 7.778], [9.256, 0.728, 8.387], [8.181, 7.773, 7.876], [7.981, 8.925, 5.509], [7.222, 3.426, 17.734], [8.078, 2.156, 12.142], [8.751, 1.072, 5.232], [0.466, 9.917, 12.845], [6.343, 8.081, 9.841], [1.344, 3.037, 10.164], [0.176, 5.888, 17.83], [7.165, 8.961, 23.105], [5.376, 7.353, 17.901], [8.915, 6.377, 22.006], [5.413, 1.125, 22.003], [3.663, 4.724, 19.423], [5.413, 6.375, 22.007], [8.914, 6.083, 19.794], [7.167, 4.778, 19.366], [6.757, 0.988, 18.534], [8.715, 2.067, 18.2], [1.886, 3.545, 19.691], [1.912, 10.256, 23.474], [5.406, 9.064, 19.699], [0.168, 4.968, 21.527], [1.886, 6.071, 19.843], [0.164, 8.964, 23.106], [1.913, 6.375, 22.01], [0.161, 10.218, 21.522], [1.877, 0.747, 19.909], [5.417, 3.592, 19.603], [3.662, 10.213, 21.519], [0.164, 3.712, 23.108], [7.165, 2.238, 21.716], [1.912, 2.562, 23.531], [5.463, 6.167, 19.815], [8.909, 7.341, 17.93], [3.543, 3.436, 17.784], [8.574, 1.194, 16.401], [8.915, 7.813, 23.533], [0.348, 0.724, 17.885], [5.413, 10.254, 23.476], [7.26, 9.789, 19.421], [0.165, 7.494, 21.715], [0.144, 3.222, 17.796], [0.262, 8.493, 17.602], [8.912, 10.254, 23.48], [3.555, 9.794, 19.434], [8.915, 1.126, 22.005], [3.664, 8.962, 23.104], [0.184, 9.876, 19.347], [1.914, 7.815, 23.534], [7.096, 8.658, 17.734], [7.174, 6.085, 17.793], [7.166, 10.212, 21.52], [3.663, 7.488, 21.718], [3.02, 4.415, 14.947], [8.994, 8.721, 19.489], [1.837, 8.719, 19.66], [5.382, 2.383, 17.888], [0.164, 2.246, 21.713], [2.016, 2.048, 18.312], [8.862, 7.422, 15.931], [7.165, 7.488, 21.716], [8.911, 5.004, 23.477], [1.949, 7.287, 18.131], [8.969, 0.753, 19.805], [0.098, 5.582, 14.576], [5.414, 2.562, 23.53], [3.66, 4.961, 21.524], [0.09, 4.633, 19.439], [8.862, 3.549, 19.69], [7.162, 4.962, 21.522], [3.663, 2.239, 21.716], [5.412, 5.003, 23.48], [3.663, 3.71, 23.107], [8.916, 2.563, 23.533], [1.911, 1.127, 22.002], [0.003, 3.126, 14.841], [5.414, 7.813, 23.53], [7.164, 3.71, 23.105], [1.914, 5.005, 23.486], [3.632, 2.371, 14.836], [3.637, 6.44, 14.591], [10.265, 0.682, 12.108], [0.883, 3.875, 12.521], [1.276, 4.545, 16.201], [5.387, 2.054, 15.956], [4.154, 8.095, 12.584], [0.322, 7.744, 15.104], [3.687, 6.054, 17.959], [2.087, 1.927, 16.22], [6.576, 10.308, 15.319], [7.31, 5.654, 15.016], [0.1, 1.176, 15.742], [3.281, 4.261, 11.588], [5.704, 7.043, 11.582], [3.93, 0.967, 18.432], [5.295, 7.132, 15.903], [0.557, 10.015, 14.459], [1.975, 6.786, 16.119]]}, "notes_on_the_results": {"known_limit": "Where our DFT code holds a lanthanide's 4f shell in the core, it uses pslibrary's PAW files with an added f projector. That projector was set by agreement with VASP, so a repeat in VASP isn't wholly independent. "}, "run_times": ["melt and quench of 2 cells with the learned potential PET-MAD, 64 runs (163 atoms): 2,783 to 5,676 s each on 4 vCPUs (AMD EPYC, Intel Xeon).", "r²SCAN relaxation in our DFT code, 128 runs (163 atoms): 131 to 1,271 s each on 16 vCPUs (AMD EPYC, Intel Xeon).", "HSE06 single point in our DFT code, 4 runs (163 atoms): 660 to 1,453 s each on 16 vCPUs (Intel Xeon)."]}